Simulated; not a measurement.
{"formula": "Rb2MgZnBi2", "space_group": "Ibam", "property": "electric field gradients and quadrupole couplings", "method": {"name": "r²SCAN+rVV10", "program": "dft", "known_error": "In our tests on 74 crystals, 83 quadrupole couplings of various elements lay typically 10% from the measured ones, and within 25% four times in five, though small ones can be far off."}, "notes": ["The gradients are for atoms at rest. Vzz is the tensor's principal value of largest size. A coupling is the size of eQVzz/h, for the isotope's tabulated quadrupole moment Q (Stone, IAEA, INDC(NDS)-0833, 2021, and for Bi arXiv:2503.19488). The gradients are calculated with harder PAW data than usual, which can change the gradients at elements other than Bi by about a tenth.", "Spin–orbit coupling is left out, which can move the gradients at and beside Bi. In our tests it moved some heavy elements' by next to nothing, and Bi's in Bi₂Se₃ by over half.", "The remaining notes are on the crystal's structure and ground state.", "Without spin–orbit coupling, the gap in r²SCAN+rVV10 of a compound of Pb, Bi or Po can be far wider than the real one, as it is in PbTe and Bi₂Te₃.", "With spin–orbit coupling a gap in r²SCAN+rVV10 is usually too narrow, so it needn't be nearer the real one than the gap without."], "structure": {"cell": {"a": 6.846, "b": 17.094, "c": 6.888}, "sites": [["Rb", "8j", 0.2486, 0.3269, 0], ["Mg", "4a", 0, 0, 0.25], ["Zn", "4b", 0.5, 0, 0.25], ["Bi", "8j", 0.2383, 0.5957, 0]], "relaxed_in": "r²SCAN+rVV10", "starting_structure": "a calculated one from the Alexandria database"}, "values": {"sites": {"Rb": {"Vzz_1e21_V_per_m2": 1.14, "asymmetry": 0.56, "isotope": "87Rb", "quadrupole_coupling_size_MHz": 3.69, "highest_NQR_line_MHz": 1.94}, "Mg": {"Vzz_1e21_V_per_m2": -0.32, "asymmetry": 0.1, "isotope": "25Mg", "quadrupole_coupling_size_MHz": 1.53, "highest_NQR_line_MHz": 0.457}, "Zn": {"Vzz_1e21_V_per_m2": 0.76, "asymmetry": 0.12, "isotope": "67Zn", "quadrupole_coupling_size_MHz": 2.25, "highest_NQR_line_MHz": 0.672}, "Bi": {"Vzz_1e21_V_per_m2": -15.0, "asymmetry": 0.64, "Vzz_axis": "at 88° to its shortest bond (to Zn)", "isotope": "209Bi", "quadrupole_coupling_size_MHz": 153, "highest_NQR_line_MHz": 24.6}}}, "ground_state": {"method": "r²SCAN+rVV10", "program": "dft", "energy_above_hull_meV_per_atom": 23, "magnetic_order": "none"}, "notes_on_the_results": {"notes": ["By Löwdin's projections, Bi's p orbital along the axis of Vzz holds 1.62 electrons, and the two across it 1.55 each on average. These counts move charge from anions to cations, so they compare only between sites with like neighbours, and to about 0.03 electron. In our tests an imbalance of under 0.2 electron followed the gradient poorly.", "The remaining notes are on the crystal's structure and ground state.", "Spin–orbit coupling takes the ground state's density of states at the Fermi level from 0.00 to 0.03 per eV per atom."]}, "run_times": {"this_property": ["r²SCAN+rVV10 single point with electric field gradients (12 atoms, 120 k-points, 800 eV cutoff): 1.9 min on 4 vCPUs (Intel Xeon).", "r²SCAN+rVV10 single point (12 atoms, 120 k-points): 47 s on 4 vCPUs (Intel Xeon).", "Together these used 11 vCPU-minutes."]}}